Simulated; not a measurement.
{"formula": "Hf2VCo3", "space_group": "R-3m", "property": "optical response and colour of a metal", "method": {"name": "r²SCAN", "program": "dft", "known_error": "In our tests on 21 metals, its reflectance near 633 nm missed the measured one by 4 percentage points in the median, but by 19 to 28 in copper, TiN and AuAl₂, and in an earlier test by 38 in VN."}, "notes": ["The spectrum is that of independent particles, without local fields or spin–orbit coupling. The free electrons' damping isn't calculated, but taken as 0.1 eV. The transitions between bands are smeared by 0.1 eV, and their lifetimes, which would smooth peaks and dips, are left out.", "A reflectance is a flat surface's at normal incidence, and the colour is that of its mirror reflection in daylight. They and ε are means over polarisations. The film is free-standing and has that mean ε, and the sunlight is AM1.5G. The sphere is far smaller than the wavelength, and a value for a range is a mean over photon energy. The dip is the lowest clear local minimum from 390 to 750 nm, and its place is only rough.", "The lowest plasmon is taken as the first energy at which ε₁ rises through zero with an ε₂ under 2, or under 5 if that zero is sharp. The strongest peak of energy loss can lie far higher. Over 8 eV ε₁ often grazes zero, so the plasmon can be many eV wide, and another zero could have counted. Its energy hasn't been tested against measurement.", "The remaining notes are on the crystal's structure and ground state.", "r²SCAN puts the magnetic metals Cr, Fe and Co too low in energy beside many of their compounds, so one that has been made can seem unstable, most of all where that element is among its competing phases."], "values": {"unscreened_plasma_energy_of_free_electrons_eV": 3.81, "least_unscreened_plasma_energy_over_polarisations_eV": 3.59, "polarisation_of_plasmon_and_onset": "along c", "lowest_plasmon_eV": 18.53, "interband_onset_eV": null, "reflectance_percent": {"450 nm": 61, "550 nm": 60, "633 nm": 56, "650 nm": 57}, "permittivity_at_633_nm": {"ε1": 6.4, "ε2": 29}, "dip_in_reflectance": {"wavelength_nm": 630, "reflectance_percent": 56}, "interband_ε2": {"0.5 eV": 49, "0.75 eV": 45, "1 eV": 43, "1.25 eV": 38, "1.5 eV": 32, "2 eV": 29, "3 eV": 22, "5 eV": 9.1}, "colour_CIELAB": {"L*": 81, "a*": -2, "b*": -1, "C*": 2}, "sunlight_absorbed_by_an_opaque_piece_percent": 39, "daylight_through_a_10_nm_film_percent": 14, "width_of_hyperbolic_range_eV": 0.0, "absorption_of_a_small_sphere_in_water_um2_per_um3": {"400 to 700 nm": 9.5, "700 to 1350 nm": 3.7}, "mean_interband_ε2_from_800_to_2500_nm": 41}, "structure": {"cell": {"a": 5.03, "c": 11.347}, "sites": [["Hf", "6c", 0, 0, 0.3721], ["V", "3a", 0, 0, 0], ["Co", "9d", 0.5, 0, 0.5]], "relaxed_in": "r²SCAN", "starting_structure": "a calculated one, made by putting other elements into a structure from the Materials Project or the Crystallography Open Database and relaxing it with the learned potential PET-OMat"}, "ground_state": {"method": "r²SCAN", "program": "dft", "energy_above_hull_meV_per_atom": 65, "magnetic_order": "none"}, "notes_on_the_results": {"notes": ["The free electrons' plasma energy is 3.81 eV (3.6 across c and 4.2 along c). The plasmon is given for light polarised along c, where the crystal conducts best. That polarisation's ε₁ first rises through zero at 0.75 eV, but with an ε₂ of 50 that is too damped to count as a plasmon. The lowest zero that is sharp, or has little loss, is the plasmon at 18.53 eV.", "For light polarised along c, the ε₂ of the transitions between bands is already over 1 at 0.3 eV, the lowest energy that is looked at, so no onset is given. A clear window, in which it stays under 1 just above the plasmon, is looked for only where the plasmon lies under 5 eV.", "At 633 nm, depending on the polarisation, it reflects 58% across c and 53% along c, a contrast of 5 points.", "The absorption of a small sphere of it in water has no strong, clear peak between 0.5 and 5 eV, but rises to 58 μm² per μm³ by 5 eV. The sphere's plasmon needs ε₁ near −3.5 and a small ε₂.", "From 2.19 eV to 2.69 eV, ε₁ is negative for one polarisation and positive for another, and that is the widest of several such stretches. But to count as hyperbolic it has to be larger in size than ε₂ in both, and no such range is 0.05 eV wide. Within that stretch it comes nearest at 2.48 eV, where ε is −3.4 + 27i across c and 4.4 + 32i along c."]}, "run_times": {"this_property": ["r²SCAN single point with independent-particle optics (6 atoms, 9×9×9 k-mesh, 57 empty bands, k·p interpolation between the k-points): 9.2 min on 4 vCPUs (AMD EPYC)."]}}